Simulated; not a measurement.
{"formula": "Mg8Sb", "space_group": "I4/mmm", "property": "Mössbauer parameters", "of": {"nucleus": "121Sb"}, "method": {"name": "r²SCAN", "program": "dft", "known_error": "In our tests its isomer shifts missed 16 measured ones by 0.5 mm/s on average, and its quadrupole couplings missed 83 measured ones of various elements, three of them Sb's, by 10% in the median."}, "notes": ["The parameters are for atoms at rest. Velocities are for the γ ray of 37.13 keV. The coupling is eQVzz, for the ground level's tabulated quadrupole moment Q of −543 mb (Stone, IAEA, INDC(NDS)-0833, 2021).", "The isomer shift is against InSb, from the density at the nucleus by a straight line that is fitted to the measured shifts of 16 sites. In our tests that line put InSb itself at +0.47 mm/s, and not at zero. How well it ranks similar crystals hasn't been tested.", "Spin–orbit coupling is left out, which can move the gradients at and beside Sb. In our tests it moved some heavy elements' by next to nothing, and Bi's in Bi₂Se₃ by over half."], "values": {"sites": {"Sb": {"isomer_shift_mm_per_s": -1.05, "quadrupole_coupling_mm_per_s": 2.96, "Vzz_1e21_V_per_m2": -6.76, "asymmetry": 0, "Vzz_axis": "along c"}}}, "structure": {"cell": {"a": 9.707, "c": 4.344}, "sites": [["Mg", "8h", 0.332, 0.332, 0], ["Mg", "8i", 0.335, 0, 0], ["Sb", "2a", 0, 0, 0]], "relaxed_in": "r²SCAN", "starting_structure": "a calculated one from the Alexandria database"}, "ground_state": {"method": "r²SCAN", "program": "dft", "energy_above_hull_meV_per_atom": 90, "magnetic_order": "none"}, "notes_on_the_results": {"notes": ["By Löwdin's projections, Sb's valence shell holds 1.91 s and 4.70 p electrons, of which the p orbital along the axis of Vzz holds 1.60 electrons, and the two across it 1.55 each on average. These counts move charge from anions to cations, so they compare only between sites with like neighbours, and to about 0.03 electron. In our tests an imbalance of under 0.2 electron followed the gradient poorly. In a few test crystals an s electron was worth about −19 mm/s of shift, and a p electron +1."]}, "run_times": {"this_property": ["r²SCAN single point with electric field gradients (9 atoms, 2,187 k-points): 10 s on 16 vCPUs (AMD EPYC).", "r²SCAN single point with electric field gradients (9 atoms, 1,029 k-points): 17 s on 4 vCPUs (AMD EPYC).", "r²SCAN single point (9 atoms, 648 k-points): 19 s on 4 vCPUs (AMD EPYC).", "Together these used 5.1 vCPU-minutes."]}}